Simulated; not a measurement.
{"formula": "LaGa2Ge2", "space_group": "I4/mmm", "property": "electric field gradients and quadrupole couplings", "method": {"name": "r²SCAN", "program": "dft", "known_error": "In our tests on 74 crystals, 83 quadrupole couplings of various elements lay typically 10% from the measured ones, and within 25% four times in five, though small ones can be far off."}, "notes": ["The gradients are for atoms at rest. Vzz is the tensor's principal value of largest size. A coupling is the size of eQVzz/h, for the isotope's tabulated quadrupole moment Q (Stone, IAEA, INDC(NDS)-0833, 2021)."], "caution": "Some of these results are doubtful; see the notes after them.", "values": {"sites": {"La": {"Vzz_1e21_V_per_m2": -7.4, "asymmetry": 0.0, "isotope": "139La", "quadrupole_coupling_size_MHz": 36.8, "highest_NQR_line_MHz": 7.89}, "Ga": {"Vzz_1e21_V_per_m2": -5.05, "asymmetry": 0.0, "Vzz_axis": "along c (towards a neighbouring Ga)", "isotope": "69Ga", "quadrupole_coupling_size_MHz": 20.9, "highest_NQR_line_MHz": 10.4}, "Ge": {"Vzz_1e21_V_per_m2": -10.2, "asymmetry": 0.0, "isotope": "73Ge", "quadrupole_coupling_size_MHz": 48.2, "highest_NQR_line_MHz": 8.03}}}, "structure": {"cell": {"a": 4.786, "c": 9.264}, "sites": [["La", "2a", 0, 0, 0], ["Ga", "4e", 0, 0, 0.3656], ["Ge", "4d", 0, 0.5, 0.25]], "relaxed_in": "r²SCAN", "starting_structure": "a calculated one from the Open Quantum Materials Database"}, "ground_state": {"method": "r²SCAN", "program": "dft", "energy_above_hull_meV_per_atom": 92, "magnetic_order": "none"}, "notes_on_the_results": {"notes": ["By Löwdin's projections, Ga's p orbital along the axis of Vzz holds 0.79 electrons, and the two across it 0.68 each on average. These counts move charge from anions to cations, so they compare only between sites with like neighbours, and to about 0.03 electron. In our tests an imbalance of under 0.2 electron followed the gradient poorly.", "At La and Ge, a coarser mesh of k-points may change the gradient by up to a quarter, or by 0.04 × 10²¹ V/m² where it is small.", "The remaining notes are on the crystal's structure and ground state.", "Another structure of this formula, one built by analogy with a form of LaAl₂Ge₂, in space group P-3m1, lies 55 meV per atom below the crystal."]}, "run_times": {"this_property": ["r²SCAN single point with electric field gradients, 2 runs (5 atoms): 31 s (2,025 k-points) and 61 s (3,888 k-points) on 4 vCPUs (Intel Xeon).", "r²SCAN single point (5 atoms, 864 k-points): 26 s on 4 vCPUs (Intel Xeon).", "Together these used 7.9 vCPU-minutes."]}}